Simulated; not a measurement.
{"formula": "SiAs4Se8", "space_group": "F-43m", "property": "point defect", "of": {"defect": "Si on As's site"}, "method": {"name": "DD-RSH-CAM supercell at one k-point, with the atoms held where r²SCAN+rVV10 left them after a search in PBEsol, and corrected for its size", "program": "VASP 6.6.1, with our DFT code for the band gap and the permittivities, our DFT code for the step to the valence-band top, and pydefect 0.10.1 for the correction", "known_error": "This sort of defect wasn't checked systematically, but donors' levels deeper than 0.1 eV were 0.4 eV from measured ones on average, and anion vacancies' 0.2 eV. Any check of this hybrid's levels against measurement, here or in the notes, used r²SCAN's step from the supercell's highest filled level to the valence-band top. None was repeated with the hybrid's own step, which is used here. That step is calculated in our DFT code, and is taken to be the same in VASP."}, "notes": ["Charges from +1 to −1 were calculated, in a supercell of 52 atoms whose images lie 10.9 Å apart. There, at one mean-value k-point, away from Γ, VASP relaxed nine defect structures with PBEsol, and then, with r²SCAN+rVV10, the best at each charge that the defect held. A relaxation stops, often at its first step in the second functional, once it is predicted to gain under 4 meV more in the first or 8 meV in the second, and that gain is counted. One that runs out of steps may have up to 50 meV left. The size correction (after Kumagai and Oba) uses a static permittivity of 28.", "Only the nearest neighbours are listed, so longer bonds may be left out."], "caution": "Some of these results are doubtful; see the notes after them.", "structure": {"cell": {"a": 10.911}, "sites": [["Si", "4a", 0, 0, 0], ["As", "16e", 0.3853, 0.3853, 0.3853], ["Se", "16e", 0.1207, 0.1207, 0.1207], ["Se", "16e", 0.6193, 0.6193, 0.6193]], "relaxed_in": "r²SCAN+rVV10", "starting_structure": "a calculated one from the Open Quantum Materials Database"}, "values": {"host_band_gap_eV": 1.0, "stable_charges": [1, 0, -1], "transition_levels": [{"charges": "+1/0", "above_valence_band_eV": 0.62, "below_conduction_band_eV": 0.38}, {"charges": "0/-1", "above_valence_band_eV": 0.78, "below_conduction_band_eV": 0.22}]}, "ground_state": {"method": "r²SCAN+rVV10", "program": "our DFT code", "energy_above_hull_meV_per_atom": 49, "magnetic_order": "none"}, "notes_on_the_results": {"notes": ["VASP then ran DD-RSH-CAM on three of the defect's structures and on the perfect cell, with the atoms held. Those are the states that were stable in r²SCAN or might become so, and the hybrid hasn't tested any other charge. The valence-band top is the perfect cell's highest level, moved by DD-RSH-CAM's own step from its k-point to the true top, and the gap of 1.0 eV is DD-RSH-CAM's by our DFT code. The step from the perfect cell's highest filled level to the valence-band top is 0.39 eV, by two DD-RSH-CAM runs in our DFT code on r²SCAN+rVV10's structures: the perfect supercell at its one k-point, and the crystal's own cell on a k-mesh. Having only one k-point shifts that level, usually downwards through the exact exchange, and counting the step from it cancels that error. DD-RSH-CAM's share of exact exchange falls from 100% at short range to 8% at long range, which is the inverse of the crystal's electronic permittivity, and is half way between at 0.4 Å.", "As the Fermi level rises through the gap, the defect's charge goes from +1 to 0, then −1. (+1/0) lies 0.62 eV above the valence-band top and 0.38 eV below the conduction-band bottom. (0/−1) lies 0.78 eV above the valence-band top and 0.22 eV below the conduction-band bottom.", "Counting from the valence-band top, the study from r²SCAN+rVV10's energies, in HSE06's gap of 1.0 eV, has (+1/0) at 0.55 eV; (0/−1) at 0.78 eV. That puts (+1/0) 0.48 eV and (0/−1) 0.25 eV below HSE06's conduction-band bottom.", "At a charge of −1, it has 6 Se at 2.54 to 2.78 Å, where As had 6 Se at 2.56 to 2.89 Å. At a charge of 0, with one unpaired electron, it has 6 Se at 2.46 to 2.81 Å, where As had 6 Se at 2.56 to 2.89 Å. At a charge of +1, it has 6 Se at 2.42 to 2.76 Å, where As had 6 Se at 2.56 to 2.89 Å.", "The charge 0 is stable by only 0.08 eV, which is within this method's error, so it may not be stable at all.", "The remaining notes are on the crystal's structure and ground state.", "At its size, the gap in r²SCAN+rVV10 is typically 20 to 40% too narrow, by our tests, and can be under half the real one."]}, "run_times": {"this_property": ["Our DFT code, r²SCAN DFPT permittivity and Born charges with their ground state (13 atoms, 4×4×4 k-mesh, 6×6×6 k-mesh for the density and further k-points of its own for the field's response): 38 s on 16 vCPUs (AMD EPYC).", "Our DFT code, RPA@r²SCAN dielectric matrix at one q-point with its ground state (13 atoms, 1 k-point, 1,355 empty bands, 150 eV screening cutoff): 23 s on 16 vCPUs (Intel Xeon).", "Our DFT code, DD-RSH-CAM single point (13 atoms, 4×4×4 k-mesh): 63 s on 16 vCPUs (AMD EPYC).", "Our DFT code, r²SCAN single point, 2 runs (13 atoms): 17 s (5×5×5 k-mesh) and 18 s (3×3×3 k-mesh) on 4 vCPUs (Intel Xeon Platinum 8259CL).", "Our DFT code, r²SCAN single point with band energies, 2 runs (13 atoms, 4×4×4 k-mesh): 17 s (bands at 21 k-points) and 30 s (bands at 34 k-points) on 4 vCPUs.", "Our DFT code, HSE06 single point (13 atoms, 4×4×4 k-mesh): 64 s on 16 vCPUs (AMD EPYC).", "Our DFT code, r²SCAN single point with band energies (13 atoms, 4×4×4 k-mesh, bands at 4 k-points): 14 s on 4 vCPUs (AMD EPYC).", "Our DFT code, r²SCAN DFPT Γ-point phonons, permittivity and Born charges with their ground state (13 atoms, 4×4×4 k-mesh, 6×6×6 k-mesh for the density and further k-points of its own for the field's response): 80 s on 16 vCPUs (AMD EPYC).", "pydefect, finite-size charge corrections, 10 runs: 2 to 3 s each on 4 vCPUs, summing to 23 s.", "Our DFT code, DD-RSH-CAM single point of the perfect supercell for the step to the valence-band top (52 atoms, 1 k-point): 52 s on 16 vCPUs (Intel Xeon).", "Our DFT code, DD-RSH-CAM single point with band edges for the step to the valence-band top (13 atoms, 80 k-points): 2.4 min on 16 vCPUs (Intel Xeon).", "Its runs, timed or not, include those on the perfect crystal, and the semilocal search for the defect's structures."]}}